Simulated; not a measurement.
{"formula": "Y8Sn3SbTe4", "space_group": "R-3m", "property": "plasma frequency and Fermi velocity", "method": {"name": "r²SCAN+rVV10", "program": "The DFT code and BoltzTraP2 26.3.1", "known_error": "In our tests on 28 metals, its plasma frequencies missed the measured ones by 13% in the median and were mostly too high, most of all in the magnets Fe and FeSn, at 1.7 and 2.6 times the measured."}, "notes": ["BoltzTraP2 interpolated the bands from 146 irreducible k-points. The sums over the Fermi surface are at 300 K, without spin–orbit coupling. The plasma frequency is Drude's, unscreened. All electrons are taken to have one mean free path λ, which isn't calculated. Correlations that make electrons heavier are left out."], "values": {"plasma_frequency_eV": 2.74, "rms_fermi_velocity_1e5_m_per_s": 6.86, "resistivity_times_mean_free_path_1e-16_ohm_m2": 45.3, "lowest_plasma_frequency_eV": 2.69, "highest_plasma_frequency_eV": 2.76, "resistivity_times_mean_free_path_along_best_axis_1e-16_ohm_m2": 44.4, "resistivity_times_mean_free_path_along_worst_axis_1e-16_ohm_m2": 47.2}, "structure": {"cell": {"a": 8.756, "c": 21.499}, "sites": [["Y", "6c", 0, 0, 0.2452], ["Y", "18h", 0.1651, 0.8349, 0.0883], ["Sn", "9d", 0.5, 0, 0.5], ["Sb", "3b", 0, 0, 0.5], ["Te", "3a", 0, 0, 0], ["Te", "9e", 0.5, 0, 0]], "relaxed_in": "r²SCAN+rVV10", "starting_structure": "a calculated one from the Alexandria database"}, "ground_state": {"method": "r²SCAN+rVV10", "program": "dft", "energy_above_hull_meV_per_atom": 0, "magnetic_order": "none"}, "notes_on_the_results": {"notes": ["The plasma frequency is 2.76 eV in the ab plane and 2.69 along c, with a root mean square of 2.74. On their own k-mesh, these sums have 0.18 states per eV and atom at the Fermi level.", "The resistivity times λ is 44.4 × 10⁻¹⁶ Ω m² in the ab plane and 47.2 along c, with a harmonic mean of 45.3."]}, "run_times": {"this_property": ["r²SCAN+rVV10 single point with band energies, 5 runs (16 atoms, 98 k-points): from 12 s (bands at 28 k-points) to 72 s (bands at 320 k-points) on 16 vCPUs (AMD EPYC), summing to 3.1 min.", "BoltzTraP2, band interpolation and Boltzmann transport, 3 runs (16 atoms, 5 bands): from 3 s (28 irreducible k-points) to 3 s (146 irreducible k-points) on 4 vCPUs (AMD EPYC), summing to 9 s.", "Together these used 50 vCPU-minutes."]}}